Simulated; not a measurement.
{"formula": "Ca4PS2", "space_group": "Cmcm", "property": "Bader charges", "method": {"name": "r²SCAN+rVV10, with Bader's analysis of the density", "program": "our DFT code", "known_error": "In our tests on over 100 crystals, our DFT code's and VASP's mean charges of an element differed by 0.01 e in the median, and by about 0.3 e at most, in perchlorates, where our DFT code's match a calculation with all the electrons."}, "notes": ["Sites are numbered by element in the order of the structure's list, and are given only where an element's atoms differ by 0.05 e or more.", "A Bader charge is not an oxidation state: in a salt it's usually smaller, and in an alloy it also counts how the atoms share the space.", "Our own script averages the atoms' charges, and gives any maximum of the density on a bond between two like atoms of a non-metal or metalloid to those atoms.", "Electrons between the atoms, as in an electride, count as an atom's unless the density has a maximum there.", "The remaining notes are on the crystal's structure and ground state.", "r²SCAN+rVV10 can give a metal moments that are too large, or that the real one lacks, and can choose the wrong order."], "caution": "The crystal's structure or ground state is in some doubt; see the notes after the results.", "values": {"mean_charges_e": {"Ca": 1.4, "P": -2.12, "S": -1.58}, "charges_of_unlike_sites_e": {"Ca1": 1.49, "Ca2": 1.37, "Ca3": 1.36}, "mean_basin_volumes_Å3": {"Ca": 15.1, "P": 42.8, "S": 33.3}, "electrons_outside_the_atoms_per_formula_unit": 0.31}, "structure": {"cell": {"a": 4.02, "b": 13.038, "c": 13.349}, "sites": [["Ca", "4a", 0, 0, 0], ["Ca", "4c", 0, 0.4547, 0.25], ["Ca", "8f", 0, 0.274, 0.6276], ["P", "4c", 0, 0.1131, 0.25], ["S", "8f", 0, 0.3661, 0.0581]], "relaxed_in": "r²SCAN+rVV10", "starting_structure": "a calculated one from the Alexandria database"}, "ground_state": {"method": "r²SCAN+rVV10", "program": "our DFT code", "energy_above_hull_meV_per_atom": 85, "magnetic_order": "ferromagnetic", "kind_of_order_is_decided_in_this_method": false}, "notes_on_the_results": {"notes": ["The density has maxima away from the nuclei, whose 0.31 electrons per formula unit belong to no atom.", "The basins leave out 3% of the cell, where the density is under 0.001 electrons per bohr³ or belongs to no atom.", "The remaining notes are on the crystal's structure and ground state.", "The magnetic order is undecided, since a rougher run with opposed spins, which are slight within the atomic spheres, ended near or below parallel spins and wasn't followed up.", "The ground state's bands, in r²SCAN+rVV10, touch or overlap only slightly, and that functional can close a real gap."]}, "run_times": {"this_property": ["Our DFT code, r²SCAN+rVV10 single point with Bader charges (14 atoms, 288 k-points, spin-polarised): 51 s on 16 vCPUs (Intel Xeon)."]}}